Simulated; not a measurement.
{"formula": "Ba2In2O5", "space_group": "Pmm2", "property": "Bader charges", "method": {"name": "r²SCAN, with Bader's analysis of the density", "program": "our DFT code", "known_error": "In our tests on over 100 crystals, our DFT code's and VASP's mean charges of an element differed by 0.01 e in the median, and by about 0.3 e at most, in perchlorates, where our DFT code's match a calculation with all the electrons."}, "notes": ["Sites are numbered by element in the order of the structure's list, and are given only where an element's atoms differ by 0.05 e or more.", "A Bader charge is not an oxidation state: in a salt it's usually smaller, and in an alloy it also counts how the atoms share the space.", "Our own script averages the atoms' charges, and gives any maximum of the density on a bond between two like atoms of a non-metal or metalloid to those atoms.", "The remaining notes are on the crystal's structure and ground state.", "The gap of an oxide of Zn, Cd, In or tetravalent Sn in r²SCAN is often half the real one."], "caution": "The crystal's structure or ground state is in some doubt; see the notes after the results.", "structure": {"cell": {"a": 4.12, "b": 8.627, "c": 4.253}, "sites": [["Ba", "2g", 0, 0.2176, 0], ["In", "1c", 0.5, 0, 0.4905], ["In", "1d", 0.5, 0.5, 0.5727], ["O", "1a", 0, 0, 0.5058], ["O", "1b", 0, 0.5, 0.7631], ["O", "1c", 0.5, 0, 0.9905], ["O", "2h", 0.5, 0.2723, 0.4477]], "relaxed_in": "r²SCAN", "starting_structure": "a calculated one from the Alexandria database"}, "values": {"mean_charges_e": {"Ba": 1.56, "In": 1.83, "O": -1.35}, "charges_of_unlike_sites_e": {"In1": 1.94, "In2": 1.72}, "mean_basin_volumes_Å3": {"Ba": 23.3, "In": 14.4, "O": 15.2}}, "ground_state": {"method": "r²SCAN", "program": "our DFT code", "energy_above_hull_meV_per_atom": 60, "magnetic_order": "none"}, "notes_on_the_results": {"notes": ["The remaining notes are on the crystal's structure and ground state.", "Another structure of this formula, one from the Materials Project in space group Ima2, lies 59 meV per atom below the crystal."]}, "run_times": {"this_property": ["Our DFT code, r²SCAN single point with Bader charges (9 atoms, 252 k-points): 17 s on 4 vCPUs (AMD EPYC)."]}}